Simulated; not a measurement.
{"formula": "Ba12PtAu5", "space_group": "C2/m", "property": "electric field gradients and quadrupole couplings", "method": {"name": "r²SCAN+rVV10", "program": "dft", "known_error": "These runs use the DFT code's usual PAW data, as the ground state did."}, "notes": ["The gradients are for atoms at rest. Vzz is the tensor's principal value of largest size. A coupling is the size of eQVzz/h, for the isotope's tabulated quadrupole moment Q (Stone, IAEA, INDC(NDS)-0833, 2021). A site's number counts its element's sites in the structure's order.", "Spin–orbit coupling is left out, which can move the gradients at and beside Pt and Au. In our tests it moved some heavy elements' by next to nothing, and Bi's in Bi₂Se₃ by over half.", "We haven't compared a gradient at Pt with measurement, so the known error doesn't cover it.", "The gradients are those of the magnetic state, whose order, uneven filling of the orbitals or slight distortion can give a site a gradient or an asymmetry that the structure's symmetry forbids. Where it makes a site's atoms differ, the largest is given. An NQR line leaves out the hyperfine field of that order, which would split it.", "The remaining notes are on the crystal's structure and ground state.", "r²SCAN+rVV10 can give a metal moments that are too large, or that the real one lacks, and can choose the wrong order."], "caution": "Some of these results are doubtful; see the notes after them.", "structure": {"cell": {"a": 8.11, "b": 14.044, "c": 15.209, "beta": 100.22}, "sites": [["Ba", "4i", 0.1272, 0, 0.3818], ["Ba", "4i", 0.2818, 0, 0.8844], ["Ba", "8j", 0.1987, 0.1601, 0.1155], ["Ba", "8j", 0.1264, 0.3335, 0.3785], ["Pt", "2a", 0, 0, 0], ["Au", "2d", 0, 0.5, 0.5], ["Au", "4g", 0, 0.3333, 0], ["Au", "4h", 0, 0.168, 0.5]], "relaxed_in": "r²SCAN+rVV10", "starting_structure": "a calculated one from the Alexandria database"}, "values": {"sites": {"Ba1": {"Vzz_1e21_V_per_m2": 0.27, "asymmetry": 0.72, "isotope": "137Ba", "quadrupole_coupling_size_MHz": 1.57, "highest_NQR_line_MHz": 0.848}, "Ba2": {"Vzz_1e21_V_per_m2": 1.27, "asymmetry": 0.94, "isotope": "137Ba", "quadrupole_coupling_size_MHz": 7.25, "highest_NQR_line_MHz": 4.12}, "Ba3": {"Vzz_1e21_V_per_m2": 1.32, "asymmetry": 0.87, "isotope": "137Ba", "quadrupole_coupling_size_MHz": 7.55, "highest_NQR_line_MHz": 4.22}, "Ba4": {"Vzz_1e21_V_per_m2": -0.26, "asymmetry": 0.38, "isotope": "137Ba", "quadrupole_coupling_size_MHz": 1.48, "highest_NQR_line_MHz": 0.759}, "Pt": {"Vzz_1e21_V_per_m2": -0.61, "asymmetry": 0.15}, "Au1": {"Vzz_1e21_V_per_m2": 5.5, "asymmetry": 0.21, "Vzz_axis": "at 50° to its shortest bond (to Ba)", "isotope": "197Au", "quadrupole_coupling_size_MHz": 72.8, "highest_NQR_line_MHz": 36.6}, "Au2": {"Vzz_1e21_V_per_m2": -2.54, "asymmetry": 0.08, "Vzz_axis": "at 57° to its shortest bond (to Ba)", "isotope": "197Au", "quadrupole_coupling_size_MHz": 33.5, "highest_NQR_line_MHz": 16.8}, "Au3": {"Vzz_1e21_V_per_m2": 5.46, "asymmetry": 0.13, "Vzz_axis": "at 55° to its shortest bond (to Ba)", "isotope": "197Au", "quadrupole_coupling_size_MHz": 72.3, "highest_NQR_line_MHz": 36.2}}}, "ground_state": {"method": "r²SCAN+rVV10", "program": "dft", "energy_above_hull_meV_per_atom": 19, "magnetic_order": "ferromagnetic", "kind_of_order_is_decided_in_this_method": false}, "notes_on_the_results": {"notes": ["At Au2, a coarser mesh of k-points changes the gradient by 7%.", "The gradient at Pt is what is left of large parts that cancel.", "The gradient at Au1, Au2 and Au3 is less sure than the known error says. Those of linear gold(I) were 11 to 38% too small, and those of square-planar gold(III) up to 1.9 mm/s off, most of all where the measured one is near zero.", "At Ba1, Ba2, Ba3, Ba4 and Pt, a coarser mesh of k-points may change the gradient by up to a quarter, or by 0.04 × 10²¹ V/m² where it is small.", "Where the asymmetry is near 1, Vzz's sign and axis say little."]}, "run_times": {"this_property": ["r²SCAN+rVV10 single point with electric field gradients (18 atoms, 252 k-points, spin-polarised): 15 min on 16 vCPUs (Intel Xeon).", "r²SCAN+rVV10 single point with electric field gradients on a coarser k-mesh as a check (18 atoms, 135 k-points, spin-polarised): 4.8 min on 16 vCPUs (Intel Xeon).", "Together these used 5.2 vCPU-hours."]}}